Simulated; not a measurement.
{"formula": "YSnF7", "space_group": "P2_1/c", "property": "point defect", "of": {"defect": "Nb on Sn's site"}, "method": {"name": "r²SCAN supercell at one k-point, searched from several starting structures in PBEsol, corrected for its size, and set against HSE06's band edges", "program": "VASP 6.6.1, with our DFT code for the band edges and the permittivity, and pydefect 0.10.1 for the correction"}, "notes": ["Charges from +1 to −3 were calculated, in a supercell of 72 atoms whose images lie 10.5 Å apart. There, at one mean-value k-point, away from Γ, VASP relaxed 20 defect structures with PBEsol, and then, with r²SCAN, the best at each charge that the defect held. A relaxation stops, often at its first step in the second functional, once it is predicted to gain under 4 meV more in the first or 8 meV in the second, and that gain is counted. One that runs out of steps may have up to 50 meV left. The size correction (after Kumagai and Oba) uses a static permittivity of 5.8 to 6.6 by axis.", "Each charge's spin was chosen at a k-point that splits degenerate levels, and in PBEsol unless another came close there, so a higher one may be the true one. Only the nearest neighbours are listed, so longer bonds may be left out.", "The remaining notes are on the crystal's structure and ground state.", "The gap of a halide in r²SCAN is typically 25 to 35% too narrow, by our tests."], "caution": "Some of these results are doubtful; see the notes after them.", "values": {"stable_charges": null, "transition_levels": null}, "structure": {"cell": {"a": 8.868, "b": 5.563, "c": 11.966, "beta": 117.62}, "sites": [["Y", "4e", 0.1866, 0.2416, 0.2654], ["Sn", "4e", 0.2719, 0.7433, 0.0431], ["F", "4e", 0.0226, 0.7415, 0.9462], ["F", "4e", 0.0327, 0.5864, 0.7332], ["F", "4e", 0.2558, 0.5448, 0.1741], ["F", "4e", 0.2723, 0.0252, 0.1426], ["F", "4e", 0.2782, 0.055, 0.4553], ["F", "4e", 0.2908, 0.5492, 0.4171], ["F", "4e", 0.479, 0.2268, 0.3605]], "relaxed_in": "r²SCAN", "starting_structure": "a calculated one from the Materials Project"}, "ground_state": {"method": "r²SCAN", "program": "our DFT code", "energy_above_hull_meV_per_atom": 0, "magnetic_order": "none"}, "notes_on_the_results": {"notes": ["The band edges are HSE06's, by our DFT code, 7.7 eV apart. Aligned by the mean electrostatic potential, HSE06's valence-band top lies 1.08 eV below r²SCAN's, and its conduction-band bottom 0.35 eV above r²SCAN's, whose gap is 6.24 eV with the supercell's settings. These values leave out spin–orbit coupling, which hardly changes the ground state's gap. Unless it is said below, a deep level stays put while those edges move, so its depth changes by that edge's shift.", "The defect's levels aren't settled, since at a charge of −3 the whole cell rearranged. Started from the same rearrangement, the perfect supercell gains nothing that matters in PBEsol, so the rearrangement is the defect's own, and reaches too far for this cell.", "The study goes on without counting those runs of the defect, so none of the numbers below is settled. That leaves no calculated state at a charge of −3, though one there may be stable. It may lie far lower, so any formation energy below may be far too high, and any charge beyond those that were calculated is a guess. As the Fermi level rises through the gap, the defect's charge goes from +1 to 0, then −2. (+1/0) lies 5.23 eV above the valence-band top and 2.44 eV below the conduction-band bottom. (0/−2) lies 6.97 eV above the valence-band top and 0.69 eV below the conduction-band bottom. It takes more than one electron at once (negative U), and there the charge −1 lies 0.25 eV higher. A missing state could only deepen the donor level.", "At a charge of +1, it has 6 F at 1.92 to 1.95 Å, where Sn had 6 F at 1.97 Å. At a charge of 0, with one unpaired electron and 89% of the atoms' spin on one Nb, it has 6 F at 1.95 to 2.04 Å, where Sn had 6 F at 1.97 Å. At a charge of −2, with one unpaired electron and 93% of the atoms' spin on one Nb, it has 6 F at 1.97 to 2.04 Å, where Sn had 6 F at 1.97 Å.", "Formation energy, not settled: −0.23 eV with the Fermi level in mid-gap (−4.07 eV at the valence-band top and −0.23 eV at the conduction-band bottom), under the conditions of growth that favour the defect most, with chemical potentials, counted from the elements at 0 K, of −4.34 eV for Nb and −1.16 eV for Sn, in equilibrium with solid YF₃ from the Materials Project, solid NbF₅ from the Materials Project and solid SnNbF₇ (structure by analogy). Where the energy is below zero, the defect would form until it had moved the Fermi level.", "At a charge of 0 the defect can capture a hole from the valence-band top, which frees 5.23 eV. Its luminescence isn't settled, since its levels aren't, so these numbers are only for information. The atoms then move, by 2.2 amu^½ Å in mass-weighted distance, and give 1.55 eV to phonons, so the emission peaks at 3.68 eV. Of that relaxation, 0.59 eV is the correction for the cell's size, mostly for the ions' polarisation beyond it. The motion and its forces are only those within the cell. By the forces that set off that motion, the phonons' mean energy is 70 meV, and so the Huang–Rhys factor is 22. That makes the band 0.78 eV wide at half its height in the cold, and 0.83 eV at 300 K. The two states' parabolas cross 2.2 eV up, which is the classical barrier to capture without light. Any error in HSE06's gap passes into these energies.", "At a charge of −3 at least one starting structure didn't settle, or rearranged the whole cell, and is left out. Where Nb has a partly filled d or f shell, its levels are less sure, since r²SCAN misplaces such a shell.", "These further numbers aren't settled. A state at a charge of −3 isn't counted, since the whole cell rearranged. If it is counted, then by r²SCAN's own states, at +1, 0, −1, −2 and −3, (0/−3) lies 1.07 eV below the conduction-band bottom."], "on_the_method": {"known_error": "Twenty donors' levels were 0.15 eV from measured ones on average, but the seven deeper than 0.1 eV were 0.4 off and the worst 1.4; formation energies were 0.5 eV off for Schottky and Frenkel pairs, nearly all in halides, and a like calculation of neutral oxygen vacancies was 0.8 eV off."}}, "run_times": {"this_property": ["Our DFT code, r²SCAN single point (36 atoms, 24 k-points): 19 s on 4 vCPUs (Intel Xeon).", "Our DFT code, HSE06 single point (36 atoms, 12 k-points): 1.7 min on 16 vCPUs (Intel Xeon).", "Our DFT code, r²SCAN single point with band energies (36 atoms, 48 k-points, bands at 4 k-points): 18 s on 16 vCPUs (Intel Xeon).", "Our DFT code, r²SCAN DFPT Γ-point phonons, permittivity and Born charges with their ground state (36 atoms, 24 k-points, further k-points of its own for the field's response): 2.0 min on 16 vCPUs (AMD EPYC).", "pydefect, finite-size charge corrections, 23 runs: 2 to 3 s each on 4 vCPUs (AMD EPYC), summing to 51 s.", "Its runs, timed or not, include those on the perfect crystal, and any on an element, but not those behind its hull of competing phases."]}}